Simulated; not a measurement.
{"series": "ZrO2 with 2n Yb on cation sites and n anion vacancies, in a cell of 32 formula units, stress-free", "what_changes": "the number n", "about": "These values are gathered from the members' own records, and the series may have further members that aren't given here. A pair of members is compared in the methods that have both. The methods disagree on it if two put it in opposite orders, each by more than any stated margin, and it's otherwise too close to tell if one is within that margin. Signs are counted likewise. A percentage is null where the mean size is within the margin. Agreement between methods doesn't show that they're right.", "quantities": [{"quantity": "the monoclinic (P2₁/c) phase's energy over the polar phase's, in meV per formula unit", "methods_and_checks": ["DFT, from structures that the learned potential PET-MAD proposed. Each semilocal functional has its own relaxations, and any other method is a single point on those of r²SCAN+rVV10. The nearest checks against measurements follow, for r²SCAN+rVV10. The tetragonal phase's energy over the monoclinic's at 0 K, against the heats of that change in hot HfO2 and ZrO2: 28% too high on 2 values (mark 30%); the change is 98% off. This missed our marks. Whether the dopants with which one lab found a high remanent polarisation (Y, La, Sr, Ba, Nd, Sm and Er) favour polar over monoclinic HfO2, at 6.25%, more than those with a low one (Al, Ga, In, Mg, Co and Ni): 42 of 42 pairs go the right way. This met our marks. The order within either group wasn't tested. Which way HfO2's phases move with more Y, Sr, Ba, Mg or Ce, against experiment: 5 of 6 go the right way. This met our marks. The wrong one is Mg's."], "members": [{"member": "n = 0 (Zr32O64)", "r²SCAN+rVV10": -34.2, "r²SCAN": -50.4, "PBEsol": -52.7, "LDA": -39.5, "HSE06": -62.7, "RPA@r²SCAN": -39.3}, {"member": "n = 1 (Zr30Yb2O63)", "r²SCAN+rVV10": -28.5, "r²SCAN": -44.0, "PBEsol": -45.8, "LDA": -33.0, "HSE06": -55.5}, {"member": "n = 2 (Zr28Yb4O62)", "r²SCAN": -33.2, "PBEsol": -35.5, "LDA": -20.9, "HSE06": -42.8}, {"member": "n = 3 (Zr26Yb6O61)", "note": "Its own record lists a doubt. The cell that is listed as the polar phase is strongly distorted, and lies 40% of the way to the tetragonal phase. The cell that is listed as the monoclinic phase is strongly distorted, and lies 35% of the way to the tetragonal phase.", "r²SCAN": -24.4, "PBEsol": -24.5, "LDA": -9.3, "HSE06": -34.5}]}, {"quantity": "the tetragonal (P4₂/nmc) phase's energy over the polar phase's, in meV per formula unit", "methods_and_checks": ["DFT, from structures that the learned potential PET-MAD proposed. Each semilocal functional has its own relaxations, and any other method is a single point on those of r²SCAN+rVV10. The nearest checks against measurements follow, for r²SCAN+rVV10. The tetragonal phase's energy over the monoclinic's at 0 K, against the heats of that change in hot HfO2 and ZrO2: 28% too high on 2 values (mark 30%); the change is 98% off. This missed our marks. Whether the dopants with which one lab found a high remanent polarisation (Y, La, Sr, Ba, Nd, Sm and Er) favour polar over monoclinic HfO2, at 6.25%, more than those with a low one (Al, Ga, In, Mg, Co and Ni): 42 of 42 pairs go the right way. This met our marks. The order within either group wasn't tested. Which way HfO2's phases move with more Y, Sr, Ba, Mg or Ce, against experiment: 5 of 6 go the right way. This met our marks. The wrong one is Mg's."], "members": [{"member": "n = 0 (Zr32O64)", "r²SCAN+rVV10": 26.8, "r²SCAN": 30.4, "PBEsol": 26.0, "LDA": 10.1, "HSE06": 31.7, "RPA@r²SCAN": 24.3}, {"member": "n = 1 (Zr30Yb2O63)", "r²SCAN+rVV10": -0.9, "r²SCAN": 5.9, "PBEsol": -0.1, "LDA": -20.1, "HSE06": 6.3}, {"member": "n = 2 (Zr28Yb4O62)", "r²SCAN": -29.7, "PBEsol": -35.6, "LDA": -56.6, "HSE06": -30.0}, {"member": "n = 3 (Zr26Yb6O61)", "note": "In r²SCAN+rVV10 the tetragonal cell is nearer to the cubic phase than to the tetragonal one. Its own record lists a doubt. The cell that is listed as the polar phase is strongly distorted, and lies 40% of the way to the tetragonal phase. Of the Hf and Zr that could have eight bonds in the tetragonal cell, fewer keep them in r²SCAN (49%) than in r²SCAN+rVV10 (80%). So that cell has distorted there, and part of the difference between the functionals is one of structure.", "PBEsol": -64.4, "LDA": -83.8, "HSE06": -58.6}]}, {"quantity": "the polar phase's gap, in eV", "methods_and_checks": ["DFT, from structures that the learned potential PET-MAD proposed. Each semilocal functional has its own relaxations, and any other method is a single point on those of r²SCAN+rVV10. The gap counts a defect's level. The nearest checks against measurements follow. The HSE06 gap, against a film of Hf0.5Zr0.5O2: 6% too high on 1 value (mark 10%). This met our marks."], "members": [{"member": "n = 0 (Zr32O64)", "r²SCAN+rVV10": 4.4, "r²SCAN": 4.4, "PBEsol": 3.87, "LDA": 3.9, "HSE06": 5.52, "G₀W₀@r²SCAN": 5.76}, {"member": "n = 1 (Zr30Yb2O63)", "r²SCAN+rVV10": 3.73, "r²SCAN": 3.81, "PBEsol": 3.34, "LDA": 3.31, "HSE06": 4.84}, {"member": "n = 2 (Zr28Yb4O62)", "r²SCAN+rVV10": 4.08, "r²SCAN": 4.1, "PBEsol": 3.6, "LDA": 3.62, "HSE06": 5.18}, {"member": "n = 3 (Zr26Yb6O61)", "note": "Its own record lists a doubt. The cell that is listed as the polar phase is strongly distorted, and lies 40% of the way to the tetragonal phase.", "r²SCAN+rVV10": 4.05, "r²SCAN": 4.07, "PBEsol": 3.59, "LDA": 3.57, "HSE06": 5.12}], "agreement": {"margin": 0.03, "all methods": {"on_each_member's_sign": {"agree": 4, "disagree": 0}, "on_each_pair's_order": {"agree": 5, "disagree": 0, "too_close_to_tell": 1}}, "r²SCAN against r²SCAN+rVV10": {"on_each_member's_sign": {"agree": 4, "disagree": 0}, "on_each_pair's_order": {"agree": 5, "disagree": 0, "too_close_to_tell": 1}, "mean_difference": 0.03, "mean_absolute_difference_as_percent_of_the_mean_size": 0.7, "mean_absolute_difference_in_changes_between_members_as_percent_of_their_mean_size": 11.8}, "PBEsol against r²SCAN+rVV10": {"on_each_member's_sign": {"agree": 4, "disagree": 0}, "on_each_pair's_order": {"agree": 5, "disagree": 0, "too_close_to_tell": 1}, "mean_difference": -0.465, "mean_absolute_difference_as_percent_of_the_mean_size": 11.4, "mean_absolute_difference_in_changes_between_members_as_percent_of_their_mean_size": 21.6}, "LDA against r²SCAN+rVV10": {"on_each_member's_sign": {"agree": 4, "disagree": 0}, "on_each_pair's_order": {"agree": 5, "disagree": 0, "too_close_to_tell": 1}, "mean_difference": -0.465, "mean_absolute_difference_as_percent_of_the_mean_size": 11.4, "mean_absolute_difference_in_changes_between_members_as_percent_of_their_mean_size": 12.7}, "HSE06 against r²SCAN+rVV10": {"on_each_member's_sign": {"agree": 4, "disagree": 0}, "on_each_pair's_order": {"agree": 5, "disagree": 0, "too_close_to_tell": 1}, "mean_difference": 1.1, "mean_absolute_difference_as_percent_of_the_mean_size": 27.1, "mean_absolute_difference_in_changes_between_members_as_percent_of_their_mean_size": 7.8}}}, {"quantity": "the barrier to uniform reversal by the tetragonal structure, in meV per formula unit", "methods_and_checks": ["DFT, from structures that the learned potential PET-MAD proposed. Each semilocal functional has its own relaxations, and any other method is a single point on those of r²SCAN+rVV10. A barrier is its top over the starting state, so it leaves out the larger climb from any lower structure on the way. Barriers have no measured values. The nearest checks against measurements follow, for r²SCAN+rVV10. The steepest slope of a uniform reversal's energy against its polarisation, on the route where it's least, against the coercive fields along c of (111) HfO2 films with Ce, Y or Zr: 7.7 times as large on 5 values (mark 50%). This missed our marks. Films switch by nuclei and moving walls."], "members": [{"member": "n = 0 (Zr32O64)", "r²SCAN+rVV10": 42.2, "r²SCAN": 40.8, "PBEsol": 41.5, "LDA": 39.0, "HSE06": 41.1, "RPA@r²SCAN": 45.6}, {"member": "n = 1 (Zr30Yb2O63)", "r²SCAN+rVV10": 29.7, "r²SCAN": 29.9, "PBEsol": 29.6, "LDA": 25.5, "HSE06": 30.1}, {"member": "n = 2 (Zr28Yb4O62)", "note": "Its own record lists a doubt. In LDA, the reversed state of the route by the tetragonal structure distorted past our own limits for counting it as that phase, or changed its variant. In r²SCAN+rVV10 the band by the tetragonal structure passes through a structure 20 meV per formula unit below both polar states. The barrier that is given counts from the start, and the climb out of that structure is larger.", "r²SCAN+rVV10": 8.2, "r²SCAN": 9.4, "PBEsol": 10.0, "HSE06": 8.9}, {"member": "n = 3 (Zr26Yb6O61)", "note": "No value, as the reversed state distorted past our own limits for counting it as that phase, or changed its variant."}], "agreement": {"margin": 2.0, "all methods": {"on_each_member's_sign": {"agree": 3, "disagree": 0}, "on_each_pair's_order": {"agree": 3, "disagree": 0}}, "r²SCAN against r²SCAN+rVV10": {"on_each_member's_sign": {"agree": 3, "disagree": 0}, "on_each_pair's_order": {"agree": 3, "disagree": 0}, "mean_difference": 0.0, "mean_absolute_difference_as_percent_of_the_mean_size": 3.5, "mean_absolute_difference_in_changes_between_members_as_percent_of_their_mean_size": 7.6}, "PBEsol against r²SCAN+rVV10": {"on_each_member's_sign": {"agree": 3, "disagree": 0}, "on_each_pair's_order": {"agree": 3, "disagree": 0}, "mean_difference": 0.333, "mean_absolute_difference_as_percent_of_the_mean_size": 3.2, "mean_absolute_difference_in_changes_between_members_as_percent_of_their_mean_size": 7.4}, "HSE06 against r²SCAN+rVV10": {"on_each_member's_sign": {"agree": 3, "disagree": 0}, "on_each_pair's_order": {"agree": 3, "disagree": 0}, "mean_difference": 0.0, "mean_absolute_difference_as_percent_of_the_mean_size": 2.7, "mean_absolute_difference_in_changes_between_members_as_percent_of_their_mean_size": 5.3}, "LDA against r²SCAN+rVV10": {"on_each_member's_sign": {"agree": 2, "disagree": 0}, "on_each_pair's_order": {"agree": 1, "disagree": 0}, "mean_difference": -3.7, "mean_absolute_difference_as_percent_of_the_mean_size": 10.3, "mean_absolute_difference_in_changes_between_members_as_percent_of_their_mean_size": 8.0}}}, {"quantity": "the barrier to uniform reversal across the cation planes, in meV per formula unit", "methods_and_checks": ["DFT, from structures that the learned potential PET-MAD proposed. Each semilocal functional has its own relaxations, and any other method is a single point on those of r²SCAN+rVV10. A barrier is its top over the starting state, so it leaves out the larger climb from any lower structure on the way. Barriers have no measured values. The nearest checks against measurements follow, for r²SCAN+rVV10. The steepest slope of a uniform reversal's energy against its polarisation, on the route where it's least, against the coercive fields along c of (111) HfO2 films with Ce, Y or Zr: 7.7 times as large on 5 values (mark 50%). This missed our marks. Films switch by nuclei and moving walls."], "members": [{"member": "n = 0 (Zr32O64)", "r²SCAN+rVV10": 129.1, "r²SCAN": 142.4, "PBEsol": 134.8, "LDA": 130.7, "HSE06": 163.8, "RPA@r²SCAN": 144.0}, {"member": "n = 1 (Zr30Yb2O63)", "r²SCAN+rVV10": 134.9, "r²SCAN": 146.9, "PBEsol": 138.6, "LDA": 136.1, "HSE06": 167.4}, {"member": "n = 2 (Zr28Yb4O62)", "note": "No value, as the reversed state distorted past our own limits for counting it as that phase, or changed its variant."}, {"member": "n = 3 (Zr26Yb6O61)", "note": "No value, as the reversed state relaxed to a structure nearer to the cubic phase."}], "agreement": {"margin": 2.0, "all methods": {"on_each_member's_sign": {"agree": 2, "disagree": 0}, "on_each_pair's_order": {"agree": 1, "disagree": 0}}, "r²SCAN against r²SCAN+rVV10": {"on_each_member's_sign": {"agree": 2, "disagree": 0}, "on_each_pair's_order": {"agree": 1, "disagree": 0}, "mean_difference": 12.7, "mean_absolute_difference_as_percent_of_the_mean_size": 9.6, "mean_absolute_difference_in_changes_between_members_as_percent_of_their_mean_size": 22.4}, "PBEsol against r²SCAN+rVV10": {"on_each_member's_sign": {"agree": 2, "disagree": 0}, "on_each_pair's_order": {"agree": 1, "disagree": 0}, "mean_difference": 4.7, "mean_absolute_difference_as_percent_of_the_mean_size": 3.6, "mean_absolute_difference_in_changes_between_members_as_percent_of_their_mean_size": 34.5}, "LDA against r²SCAN+rVV10": {"on_each_member's_sign": {"agree": 2, "disagree": 0}, "on_each_pair's_order": {"agree": 1, "disagree": 0}, "mean_difference": 1.4, "mean_absolute_difference_as_percent_of_the_mean_size": 1.1, "mean_absolute_difference_in_changes_between_members_as_percent_of_their_mean_size": 6.9}, "HSE06 against r²SCAN+rVV10": {"on_each_member's_sign": {"agree": 2, "disagree": 0}, "on_each_pair's_order": {"agree": 1, "disagree": 0}, "mean_difference": 33.6, "mean_absolute_difference_as_percent_of_the_mean_size": 25.5, "mean_absolute_difference_in_changes_between_members_as_percent_of_their_mean_size": 37.9}}}, {"quantity": "the barrier on the lowest free path found, in meV per formula unit", "methods_and_checks": ["DFT, from structures that the learned potential PET-MAD proposed. Each semilocal functional has its own relaxations, and any other method is a single point on those of r²SCAN+rVV10. A barrier is its top over the starting state, so it leaves out the larger climb from any lower structure on the way. On a free path the rows of atoms needn't reverse in step, so its barrier depends on the cell's size. The main method is r²SCAN+rVV10. The other methods have only the saddle that is highest in the main one. Barriers have no measured values. The nearest checks against measurements follow, for r²SCAN+rVV10. The steepest slope of a uniform reversal's energy against its polarisation, on the route where it's least, against the coercive fields along c of (111) HfO2 films with Ce, Y or Zr: 7.7 times as large on 5 values (mark 50%). This missed our marks. Films switch by nuclei and moving walls."], "members": [{"member": "n = 0 (Zr32O64)", "note": "Its rows are in step at its top.", "r²SCAN+rVV10": 42.2, "r²SCAN": 40.8, "PBEsol": 41.6, "LDA": 38.3, "HSE06": 40.9}, {"member": "n = 1 (Zr30Yb2O63)", "r²SCAN+rVV10": 26.6, "r²SCAN": 27.1, "PBEsol": 26.4, "LDA": 21.5, "HSE06": 27.2}, {"member": "n = 2 (Zr28Yb4O62)", "note": "Not every route had a reversed state to search towards.", "r²SCAN+rVV10": 4.2, "r²SCAN": 5.1, "PBEsol": 5.0, "LDA": 1.6, "HSE06": 5.1}, {"member": "n = 3 (Zr26Yb6O61)", "note": "No value, for a reason that its own record gives."}], "agreement": {"margin": 2.0, "all methods": {"on_each_member's_sign": {"agree": 2, "disagree": 0, "too_close_to_tell": 1}, "on_each_pair's_order": {"agree": 3, "disagree": 0}}, "r²SCAN against r²SCAN+rVV10": {"on_each_member's_sign": {"agree": 3, "disagree": 0}, "on_each_pair's_order": {"agree": 3, "disagree": 0}, "mean_difference": 0.0, "mean_absolute_difference_as_percent_of_the_mean_size": 3.8, "mean_absolute_difference_in_changes_between_members_as_percent_of_their_mean_size": 6.1}, "PBEsol against r²SCAN+rVV10": {"on_each_member's_sign": {"agree": 3, "disagree": 0}, "on_each_pair's_order": {"agree": 3, "disagree": 0}, "mean_difference": 0.0, "mean_absolute_difference_as_percent_of_the_mean_size": 2.2, "mean_absolute_difference_in_changes_between_members_as_percent_of_their_mean_size": 3.7}, "LDA against r²SCAN+rVV10": {"on_each_member's_sign": {"agree": 2, "disagree": 0, "too_close_to_tell": 1}, "on_each_pair's_order": {"agree": 3, "disagree": 0}, "mean_difference": -3.87, "mean_absolute_difference_as_percent_of_the_mean_size": 15.9, "mean_absolute_difference_in_changes_between_members_as_percent_of_their_mean_size": 6.6}, "HSE06 against r²SCAN+rVV10": {"on_each_member's_sign": {"agree": 3, "disagree": 0}, "on_each_pair's_order": {"agree": 3, "disagree": 0}, "mean_difference": 0.0667, "mean_absolute_difference_as_percent_of_the_mean_size": 3.8, "mean_absolute_difference_in_changes_between_members_as_percent_of_their_mean_size": 5.8}}}, {"quantity": "the polarisation that reverses by the tetragonal structure, in μC/cm²", "methods_and_checks": ["DFT, from structures that the learned potential PET-MAD proposed. Each semilocal functional has its own relaxations, and any other method is a single point on those of r²SCAN+rVV10. The nearest checks against measurements follow, for r²SCAN+rVV10. The polarisation by the tetragonal route, against spontaneous ones inferred from Y-doped HfO2 films: 12% off on 3 values (mark 20%). This met our marks. That polarisation, against √3 times the remanent one of (111) HfO2 films with Ce, Y or Zr: 2.1 times as large on 5 values (mark 20%); the changes are 46% off; 2 of 2 go the right way. This missed our marks. A remanent value counts only the part of a film that is polar and switches."], "members": [{"member": "n = 0 (Zr32O64)", "r²SCAN+rVV10": 53.7, "r²SCAN": 51.7, "PBEsol": 54.5, "LDA": 56.4}, {"member": "n = 1 (Zr30Yb2O63)", "r²SCAN+rVV10": 48.6, "r²SCAN": 46.9, "PBEsol": 49.4, "LDA": 50.9}, {"member": "n = 2 (Zr28Yb4O62)", "note": "Its own record lists a doubt. In LDA, the reversed state of the route by the tetragonal structure distorted past our own limits for counting it as that phase, or changed its variant.", "r²SCAN+rVV10": 36.0, "r²SCAN": 35.2, "PBEsol": 37.1}, {"member": "n = 3 (Zr26Yb6O61)", "note": "No value, as the reversed state distorted past our own limits for counting it as that phase, or changed its variant."}], "agreement": {"margin": 0.3, "all methods": {"on_each_member's_sign": {"agree": 3, "disagree": 0}, "on_each_pair's_order": {"agree": 3, "disagree": 0}}, "r²SCAN against r²SCAN+rVV10": {"on_each_member's_sign": {"agree": 3, "disagree": 0}, "on_each_pair's_order": {"agree": 3, "disagree": 0}, "mean_difference": -1.5, "mean_absolute_difference_as_percent_of_the_mean_size": 3.3, "mean_absolute_difference_in_changes_between_members_as_percent_of_their_mean_size": 6.8}, "PBEsol against r²SCAN+rVV10": {"on_each_member's_sign": {"agree": 3, "disagree": 0}, "on_each_pair's_order": {"agree": 3, "disagree": 0}, "mean_difference": 0.9, "mean_absolute_difference_as_percent_of_the_mean_size": 2.0, "mean_absolute_difference_in_changes_between_members_as_percent_of_their_mean_size": 1.7}, "LDA against r²SCAN+rVV10": {"on_each_member's_sign": {"agree": 2, "disagree": 0}, "on_each_pair's_order": {"agree": 1, "disagree": 0}, "mean_difference": 2.5, "mean_absolute_difference_as_percent_of_the_mean_size": 4.9, "mean_absolute_difference_in_changes_between_members_as_percent_of_their_mean_size": 7.8}}}, {"quantity": "the polarisation that reverses across the cation planes, in μC/cm²", "methods_and_checks": ["DFT, from structures that the learned potential PET-MAD proposed. Each semilocal functional has its own relaxations, and any other method is a single point on those of r²SCAN+rVV10. The nearest checks against measurements follow, for r²SCAN+rVV10. The polarisation by the tetragonal route, against spontaneous ones inferred from Y-doped HfO2 films: 12% off on 3 values (mark 20%). This met our marks. That polarisation, against √3 times the remanent one of (111) HfO2 films with Ce, Y or Zr: 2.1 times as large on 5 values (mark 20%); the changes are 46% off; 2 of 2 go the right way. This missed our marks. A remanent value counts only the part of a film that is polar and switches."], "members": [{"member": "n = 0 (Zr32O64)", "r²SCAN+rVV10": 66.5, "r²SCAN": 67.8, "PBEsol": 66.2, "LDA": 66.1}, {"member": "n = 1 (Zr30Yb2O63)", "r²SCAN+rVV10": 66.5, "PBEsol": 66.3, "LDA": 66.6}, {"member": "n = 2 (Zr28Yb4O62)", "note": "No value, as the reversed state distorted past our own limits for counting it as that phase, or changed its variant."}, {"member": "n = 3 (Zr26Yb6O61)", "note": "No value, as the reversed state relaxed to a structure nearer to the cubic phase."}]}]}